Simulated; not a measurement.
{"formula": "Sr2Ag3Zn2", "space_group": "C2/m", "property": "orbital make-up of the electronic states", "method": {"name": "r²SCAN, with Löwdin's projections of the states", "program": "our DFT code", "known_error": "In our tests on 61 crystals, our DFT code and VASP agreed within 0.05 eV on a centre and 1 point on a share nine times in ten, but another choice of orbitals often changes a share by 10 to 60% of itself, and typically moves a centre by 0.1 eV, or by 0.3 for an early metal's d and 0.7 for a metal's p."}, "notes": ["Our DFT code projects the states on free atoms' orbitals, made orthogonal by Löwdin's method, and our own script averages over energy, so counts and shares are approximate.", "A shell's centre is the mean energy of the middle 80% of its filled states, over all its element's atoms, and its marks are the means around their 10% and 90% points. Its count includes its share of the bonds, so a formally empty shell has one too.", "In our tests against measurement (in arXiv:1505.05245 and arXiv:2007.11150), r²SCAN put the d states of Zn and Cd 1.6 to 3.2 eV too high.", "Energies are from the Fermi level, and states are counted down to −12 eV, or −17 for Zn 3d. A shell may have gaps between its marks, so its centre is a mean and needn't be a level. Weight in a distant band can pull a mark far out, and the centre too.", "Densities of states are of both spins, and are converged to about 5%, except beside narrow peaks and in dips. Those at the Fermi level are averaged over about 0.1 eV, so beside a steep edge they take in its tail.", "The empty d shell of Sr is projected on for the shares, and not for the counts.", "The d shell of Sr is wide enough to take in part of the neighbours' states, so its weight at the Fermi level can be too high."], "caution": "Some of these results are doubtful; see the notes after them.", "values": {"filled_shells": {"Ag 4d": {"electrons_per_atom": 9.9, "centre_eV": -4.99, "lower_mark_eV": -5.8, "upper_mark_eV": -4.3}, "Zn 3d": {"electrons_per_atom": 10.0, "centre_eV": -7.56, "lower_mark_eV": -7.7, "upper_mark_eV": -7.2}}, "states_at_the_fermi_level_per_eV_per_atom": 0.48, "mean_states_per_eV_per_atom_in_ranges_from_the_fermi_level": {"−1.5 to 0 eV": 0.37, "−0.3 to 0 eV": 0.43, "0 to 0.3 eV": 0.5, "0 to 1.5 eV": 0.53}, "shares_at_the_fermi_level_percent": {"Sr 4d": 41, "Ag 4d": 3, "the rest": 55}, "states_at_the_fermi_level_per_eV_per_atom_of_its_element": {"Sr 4d": 0.7, "Ag 4d": 0.036, "Zn 3d": 0.006}}, "structure": {"cell": {"a": 11.311, "b": 4.247, "c": 7.655, "beta": 115.83}, "sites": [["Sr", "4i", 0.3689, 0, 0.2411], ["Ag", "2a", 0, 0, 0], ["Ag", "4i", 0.1478, 0, 0.427], ["Zn", "4i", 0.3593, 0, 0.7934]], "relaxed_in": "r²SCAN", "starting_structure": "a calculated one from the Alexandria database"}, "ground_state": {"method": "r²SCAN", "program": "our DFT code", "energy_above_hull_meV_per_atom": 58, "magnetic_order": "none"}, "notes_on_the_results": {"notes": ["Within 1.5 eV of the Fermi level the density of states, per eV and atom and averaged over about 0.1 eV, is highest (0.68) at +0.60 eV. It stays above half of that from −0.42 to +1.48 eV. Within 1.5 eV of the Fermi level it is lowest (0.33) at −0.50 eV.", "The rest of the states lies in shells that aren't named, such as most elements' outer s, or in no orbital, as between the atoms. At the Fermi level it is so large that the named shells are a poor description. Most metals' empty p shells aren't projected on, so their neighbours' counts and shares take in part of that weight."]}, "run_times": {"this_property": ["Our DFT code, r²SCAN single point with density of states, 2 runs (7 atoms, 10×10×10 k-mesh, 18×18×18 k-mesh for the density of states): 72 to 82 s each on 16 vCPUs (AMD EPYC).", "Of these, the runs added for the analysis of the shells (methods run: r²SCAN) used 22 vCPU-minutes.", "Of these, the runs added for the analysis of the Fermi level (methods run: r²SCAN) used 19 vCPU-minutes.", "A calculation may also rest on runs that weren't added for it."]}}